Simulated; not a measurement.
{"formula": "TlAlBr4", "space_group": "P2/c", "property": "dielectric response", "method": {"name": "r²SCAN perturbation theory for the field, and r²SCAN+rVV10 finite displacements for the vibrations, at 0 K", "program": "dft", "known_error": "In our tests against measurements, in r²SCAN, electronic permittivities of main-group and closed-shell compounds were typically 4% too high (65 crystals)."}, "notes": ["The indices and the reflectance, at normal incidence, hold well below the gap and above the vibrations, and the polarisability is by Clausius and Mossotti's relation. A single permittivity is a mean over directions, and the single index and the reflectance follow from the mean electronic permittivity. The principal indices are listed lowest first, and the birefringence is their spread.", "Tensors have x along a and y in the plane of a and b, and a Born tensor is that of the atom at its site's listed position, with a row for each direction of the field. An element's sites are numbered in the structure's order.", "The listed frequencies are harmonic, at Γ and transverse, with each degenerate set given once. Stability away from Γ wasn't calculated.", "The values leave out spin–orbit coupling.", "The remaining notes are on the crystal's structure and ground state.", "Without spin–orbit coupling, the gap in r²SCAN+rVV10 of a halide of Tl or Pb is typically about 10% too narrow.", "With spin–orbit coupling a gap in r²SCAN+rVV10 is usually too narrow, so it needn't be nearer the real one than the gap without."], "values": {"static_permittivity": null, "electronic_permittivity": 3.38, "ionic_permittivity": null, "refractive_index": 1.84, "principal_refractive_indices": [1.821, 1.839, 1.854], "birefringence": 0.034, "reflectance_below_the_gap": 0.087, "electronic_polarisability_Å3_per_formula_unit": 21.0, "static_permittivity_tensor": null, "electronic_permittivity_tensor": [[3.41, 0, -0.05], [0, 3.38, 0], [-0.05, 0, 3.34]], "born_charges_e": [{"site": "Tl1", "mean": 1.83, "tensor": [[2.01, 0, -0.39], [0, 1.86, 0], [-0.26, 0, 1.61]]}, {"site": "Tl2", "mean": 1.85, "tensor": [[2.02, 0, 0.09], [0, 1.95, 0], [-0.04, 0, 1.57]]}, {"site": "Al", "mean": 2.43, "tensor": [[2.27, 0.17, -0.06], [0.19, 2.29, 0.13], [-0.07, -0.04, 2.74]]}, {"site": "Br1", "mean": -1.07, "tensor": [[-1.15, -0.07, 0.22], [-0.05, -1.2, -0.23], [0.27, -0.28, -0.87]]}, {"site": "Br2", "mean": -1.13, "tensor": [[-0.83, -0.27, 0.07], [-0.29, -0.78, -0.05], [0.05, -0.03, -1.77]]}, {"site": "Br3", "mean": -1.08, "tensor": [[-0.91, 0.1, 0.21], [0.07, -1.44, -0.3], [0.19, -0.32, -0.89]]}, {"site": "Br4", "mean": -0.99, "tensor": [[-1.4, 0.05, -0.28], [0.08, -0.77, 0.23], [-0.29, 0.23, -0.8]]}], "infrared_active_frequencies_cm-1": [11, 14, 30, 33, 38, 38, 41, 44, 50, 57, 57, 58, 61, 63, 64, 76, 77, 89, 99, 107, 109, 112, 114, 119, 121, 208, 210, 383, 385, 387, 403, 405, 416], "permittivity_that_each_adds": null, "other_optical_frequencies_cm-1": [7, 20, 23, 25, 32, 37, 38, 39, 48, 49, 52, 54, 56, 57, 62, 63, 69, 70, 84, 86, 88, 88, 110, 112, 115, 117, 118, 123, 208, 210, 382, 385, 389, 392, 409, 410], "highest_polar_longitudinal_frequency_cm-1": 425}, "structure": {"cell": {"a": 8.583, "b": 7.377, "c": 13.104, "beta": 106.31}, "sites": [["Tl", "2e", 0, 0.1061, 0.25], ["Tl", "2f", 0.5, 0.6372, 0.25], ["Al", "4g", 0.2885, 0.2162, 0.0468], ["Br", "4g", 0.1545, 0.4264, 0.123], ["Br", "4g", 0.2019, 0.2554, 0.864], ["Br", "4g", 0.2168, 0.0704, 0.5892], ["Br", "4g", 0.436, 0.2654, 0.3933]], "relaxed_in": "r²SCAN+rVV10", "starting_structure": "a calculated one from the Materials Project"}, "ground_state": {"method": "r²SCAN+rVV10", "program": "dft", "energy_above_hull_meV_per_atom": 0, "magnetic_order": "none"}, "notes_on_the_results": {"notes": ["The static permittivity is too unsure to count as a result. A polar vibration, at 14 cm⁻¹, is too near zero to tell whether the crystal would distort, since for such a vibration a real frequency under 20 cm⁻¹ can't be told from an imaginary one. As calculated, the static permittivity would be 7.39 along b, and from 8.81 to 11.5 in the plane of a and c, with a mean of 9.22. The lowest vibration that adds 0.1 or more is at 11 cm⁻¹ (kinetic energy 63% Br and 35% Tl). The polar vibrations' mean frequency, weighted by what each adds and taken over inverse squares, is only roughly 21 cm⁻¹.", "The lowest optical vibration's kinetic energy is 82% Tl and 18% Br, and the highest one's 83% Al and 17% Br.", "The structure's symmetry forbids piezoelectricity."]}, "run_times": {"this_property": ["r²SCAN+rVV10 finite-difference Γ-point phonons with their ground state (24 atoms, 12 k-points): 2.4 min on 16 vCPUs (AMD EPYC).", "r²SCAN DFPT permittivity and Born charges with their ground state (24 atoms, 12 k-points, further k-points of its own for the field's response): 25 s on 16 vCPUs (AMD EPYC).", "Together these used 44 vCPU-minutes."]}}